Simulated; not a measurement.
{"material": "amorphous Hf₀.₈Ti₀.₂O₂ on monolayer MoS₂", "family": "amorphous insulators on monolayer channels", "design": {"channel": "MoS2", "host": "Hf", "guest": "Ti", "share": 0.2, "nitrogen": 0}, "what": "one periodic stack of amorphous Hf₀.₈Ti₀.₂O₂ and monolayer MoS₂, with two interfaces", "formula": "Hf28Mo12Ti7H8O74S24", "method": "A stack is periodic, with one perfect trigonal prismatic sheet of 12 formula units between the two faces of a film of the insulator. The film was melted and quenched alone by the learned potential PET-MAD, with every mass set to 25 u, and four hydrogens on each face, which extra anions balance (two H₂O in an oxide). Restraints kept it within 21 Å, the anions apart, and each hydrogen on an anion near its face. That potential, with D3's dispersion, laid the sheet on the film and set the stack's height. Then r²SCAN+rVV10 relaxed its atoms for up to about eight steps at Γ, and r²SCAN at one other k-point lined up the sheet and the film's middle by the potentials at their atoms. The insulator's edges are medians over 6 cells of the glass alone, which PET-MAD quenched and r²SCAN relaxed. They are from PBE0 with 1/ε∞ of exact exchange, in one snapshot of PET-MAD's zero-point and 300 K vibrations. The sheet is cut from the 2H crystal, as r²SCAN+rVV10 relaxes that. Its edges are the free sheet's in HSE06, each moved as spin–orbit coupling moves r²SCAN's. The code is our DFT code, but for the crystal, the spin–orbit shifts and the glass's ε∞, which are VASP's.", "check_against_measurements": {"summary": "This method failed its check, against 20 barriers for holes by photoemission on MoS₂ and WS₂ of one or more layers. A change of insulator was 1.31 eV off (root mean square), where 0.5 was allowed and predicting no change gives 1.28. The values were 1.0 eV off, and the worst, one each of TiO₂ and ZnO, 2.5 eV. Three changes of channel on silica were 0.95 eV off, against 0.57. Six conduction edges by internal photoemission were from 0.4 eV too low to 1.4 eV too high. These figures are from before hydrogen was tethered to the anions in the melt. The channel's gap, which the barrier for electrons subtracts, is unchecked, as are the density, the permittivity and the bonds.", "properties": {}}, "caveats": ["The barriers rest on the dipoles of the film's faces, which the potential and the assumed amount of hydrogen set, and the standard errors leave that out. The potential feels no long-range field, and nothing keeps a film unpolarised. So a stack's barriers are for the film's middle, between faces whose own can differ by 2 eV. An insulator that is grown on a sheet may meet it quite differently, and its screening of the sheet's gap isn't included.", "A stack has a gap if r²SCAN gives it over 0.3 eV at its one k-point. The others are averaged in, and the mean is unsound if they are the majority.", "By our own rule, a cell is partly crystallised if its cations' strongest Bragg peak is over half a perfect crystal's. Glassy ones have 0.15 to 0.4 of it, and some lie between.", "The hybrid's gaps of these glasses can miss those of real films by about 2 eV either way. Silica's is 9.9 eV against a measured 8.9 (Afanas'ev and Stesmans, 2000).", "The quick quench leaves defects in some films, such as molecules of water, or silicon with under four anions."], "against_photoemission": "This very pair wasn't compared. In the check's HfO₂ on multilayer MoS₂, the barrier for holes is 0.19 eV above the median of 2 series of measurements (whose values span 0.2 eV). This design may miss by another amount.", "this_stack": {"electron_barrier_ev": 1.547, "hole_barrier_ev": 1.957, "r2scan_gap_at_one_k_point_ev": 2.123}, "mean_of_all_stacks": {"electron_barrier_ev": 1.716, "hole_barrier_ev": 1.788, "percent_with_a_gap": 100.0}, "partly_crystallised": false, "strongest_bragg_peak_of_the_cations": 0.36, "closest_pair_across_without_hydrogen": {"atoms": "S–O", "angstrom": 2.98}, "hydrogens_on_no_anion": 0, "quench_ps": 13.8, "structure_from_learned_potential": {"lattice_angstrom": [[11.0, 0.0, 0.0], [-5.5, 9.526, 0.0], [0.0, 0.0, 23.106]], "sites_fractional": [["Mo", 0.1743, 0.6734, 0.0658], ["S", 0.843, 0.3419, 0.9999], ["S", 0.8442, 0.3437, 0.1331], ["Mo", 0.3406, 0.0066, 0.0674], ["S", 0.0083, 0.675, 0.9987], ["S", 0.0089, 0.6745, 0.1334], ["Mo", 0.175, 0.1743, 0.0667], ["S", 0.8423, 0.8413, 0.9991], ["S", 0.8419, 0.8415, 0.1337], ["Mo", 0.3416, 0.5075, 0.0663], ["S", 0.0086, 0.1741, 0.9991], ["S", 0.0078, 0.1745, 0.1339], ["Mo", 0.5085, 0.8407, 0.0663], ["S", 0.1756, 0.5074, 0.9987], ["S", 0.1754, 0.5083, 0.1334], ["Mo", 0.5085, 0.3435, 0.0671], ["S", 0.1758, 0.0074, 0.9997], ["S", 0.1744, 0.0075, 0.1345], ["Mo", 0.6757, 0.6745, 0.0664], ["S", 0.3417, 0.341, 0.9993], ["S", 0.3413, 0.3421, 0.1342], ["Mo", 0.8419, 0.0077, 0.0663], ["S", 0.5089, 0.6741, 0.9991], ["S", 0.5086, 0.6744, 0.1336], ["Mo", 0.6766, 0.1749, 0.067], ["S", 0.3417, 0.8416, 0.9991], ["S", 0.3403, 0.8384, 0.1334], ["Mo", 0.8421, 0.509, 0.0662], ["S", 0.5083, 0.1758, 0.0016], ["S", 0.5089, 0.1763, 0.1337], ["Mo", 0.0084, 0.8408, 0.0665], ["S", 0.6747, 0.5079, 0.9992], ["S", 0.6761, 0.5091, 0.1339], ["Mo", 0.0098, 0.3414, 0.0663], ["S", 0.6754, 0.0081, 0.9992], ["S", 0.6753, 0.0073, 0.1338], ["O", 0.5835, 0.9354, 0.6257], ["O", 0.985, 0.7565, 0.8299], ["O", 0.196, 0.9777, 0.3065], ["Hf", 0.7922, 0.2981, 0.7949], ["O", 0.9937, 0.3741, 0.3419], ["O", 0.6812, 0.2136, 0.6458], ["O", 0.8528, 0.1906, 0.7417], ["Ti", 0.9249, 0.624, 0.7755], ["Ti", 0.1358, 0.8731, 0.3717], ["Ti", 0.1459, 0.3227, 0.597], ["Hf", 0.4264, 0.2021, 0.7985], ["O", 0.9741, 0.1257, 0.4692], ["O", 0.0823, 0.8887, 0.6513], ["Hf", 0.5563, 0.0259, 0.6981], ["Hf", 0.1744, 0.7659, 0.6533], ["O", 0.3614, 0.5848, 0.3615], ["O", 0.8263, 0.6477, 0.5451], ["O", 0.381, 0.6381, 0.4862], ["O", 0.3833, 0.3249, 0.8442], ["Hf", 0.1655, 0.1434, 0.4545], ["O", 0.2474, 0.0421, 0.7721], ["Hf", 0.7886, 0.2158, 0.3265], ["Hf", 0.5843, 0.6667, 0.3874], ["O", 0.7755, 0.1258, 0.4104], ["Hf", 0.7222, 0.4782, 0.4909], ["O", 0.1072, 0.0774, 0.8742], ["O", 0.5215, 0.3878, 0.55], ["Ti", 0.0173, 0.2094, 0.713], ["Ti", 0.2473, 0.9051, 0.5091], ["O", 0.9171, 0.1242, 0.6361], ["O", 0.568, 0.323, 0.433], ["O", 0.7521, 0.844, 0.4541], ["Hf", 0.3197, 0.7206, 0.4195], ["O", 0.8504, 0.0822, 0.3099], ["O", 0.5826, 0.1631, 0.7659], ["O", 0.5367, 0.8184, 0.4078], ["O", 0.1363, 0.5261, 0.4227], ["O", 0.5813, 0.5324, 0.3312], ["O", 0.4403, 0.2429, 0.2902], ["O", 0.1672, 0.7801, 0.4438], ["O", 0.7215, 0.8046, 0.6629], ["Hf", 0.554, 0.2219, 0.5766], ["Hf", 0.4037, 0.4722, 0.5106], ["Hf", 0.9567, 0.5288, 0.391], ["Hf", 0.6964, 0.7753, 0.7559], ["O", 0.8759, 0.8797, 0.5739], ["O", 0.7415, 0.2152, 0.8733], ["O", 0.2987, 0.0634, 0.4168], ["O", 0.7618, 0.8175, 0.3442], ["Hf", 0.1652, 0.5374, 0.7427], ["O", 0.7537, 0.4554, 0.7865], ["O", 0.4094, 0.2015, 0.637], ["O", 0.0603, 0.3938, 0.6658], ["Hf", 0.8416, 0.7082, 0.6336], ["O", 0.9589, 0.5896, 0.6376], ["O", 0.8522, 0.7152, 0.7277], ["Hf", 0.8449, 0.213, 0.4909], ["Hf", 0.3982, 0.4731, 0.7878], ["Hf", 0.1819, 0.4005, 0.3751], ["O", 0.1898, 0.2338, 0.6525], ["O", 0.6386, 0.1648, 0.5058], ["O", 0.4256, 0.9036, 0.476], ["O", 0.5835, 0.5642, 0.4609], ["O", 0.3885, 0.0942, 0.524], ["O", 0.2192, 0.7937, 0.5677], ["Hf", 0.0278, 0.9524, 0.8089], ["Hf", 0.5804, 0.842, 0.4971], ["Ti", 0.3873, 0.0629, 0.3042], ["O", 0.2976, 0.3608, 0.4373], ["O", 0.664, 0.526, 0.6456], ["O", 0.1092, 0.9594, 0.5102], ["Hf", 0.4982, 0.1098, 0.4411], ["O", 0.4397, 0.9918, 0.2455], ["O", 0.3128, 0.5941, 0.7985], ["O", 0.7838, 0.4128, 0.3389], ["O", 0.9828, 0.3323, 0.5588], ["O", 0.5651, 0.7242, 0.5657], ["O", 0.8335, 0.9137, 0.807], ["O", 0.7568, 0.3868, 0.5624], ["Hf", 0.8855, 0.0209, 0.3847], ["O", 0.8515, 0.3949, 0.4587], ["O", 0.0461, 0.0594, 0.7311], ["O", 0.0373, 0.7013, 0.342], ["O", 0.3523, 0.9583, 0.6816], ["O", 0.3279, 0.8596, 0.3515], ["O", 0.1637, 0.3457, 0.7562], ["Hf", 0.9042, 0.8146, 0.4902], ["O", 0.1032, 0.6912, 0.7352], ["O", 0.8599, 0.6327, 0.4372], ["O", 0.2909, 0.671, 0.6692], ["O", 0.0993, 0.1856, 0.3739], ["Hf", 0.2227, 0.0726, 0.6849], ["O", 0.5606, 0.139, 0.3556], ["O", 0.0131, 0.9292, 0.4092], ["Hf", 0.4623, 0.4102, 0.6498], ["O", 0.4689, 0.5683, 0.7022], ["O", 0.7108, 0.202, 0.2472], ["O", 0.3407, 0.4804, 0.5989], ["O", 0.7419, 0.0181, 0.5347], ["O", 0.2065, 0.2703, 0.5337], ["O", 0.4726, 0.1121, 0.8736], ["O", 0.5874, 0.6212, 0.8077], ["O", 0.4194, 0.3208, 0.7326], ["O", 0.9867, 0.4674, 0.7899], ["Hf", 0.8836, 0.381, 0.6233], ["Ti", 0.7831, 0.9633, 0.6063], ["Hf", 0.4897, 0.7232, 0.647], ["O", 0.5662, 0.8592, 0.7306], ["Hf", 0.5856, 0.363, 0.3469], ["H", 0.7704, 0.8103, 0.3031], ["H", 0.7011, 0.2741, 0.228], ["H", 0.333, 0.8232, 0.314], ["H", 0.5409, 0.0519, 0.2376], ["H", 0.5756, 0.1406, 0.8772], ["H", 0.79, 0.2467, 0.9099], ["H", 0.4453, 0.1237, 0.9123], ["H", 0.1864, 0.1721, 0.8753]]}, "structure_after_r2scan": {"lattice_angstrom": [[11.0, 0.0, 0.0], [-5.5, 9.526, 0.0], [0.0, 0.0, 23.106]], "sites_fractional": [["Mo", 0.2341, 0.6954, 0.061], ["S", 0.9018, 0.3627, 0.9948], ["S", 0.9018, 0.3635, 0.1294], ["Mo", 0.4008, 0.0283, 0.062], ["S", 0.0672, 0.6957, 0.9936], ["S", 0.0683, 0.6965, 0.129], ["Mo", 0.2353, 0.1965, 0.0618], ["S", 0.9012, 0.8629, 0.9937], ["S", 0.9018, 0.863, 0.1291], ["Mo", 0.4015, 0.5295, 0.0616], ["S", 0.0687, 0.1968, 0.9943], ["S", 0.0684, 0.1958, 0.1295], ["Mo", 0.5681, 0.8626, 0.0613], ["S", 0.2346, 0.5286, 0.9938], ["S", 0.2351, 0.53, 0.1293], ["Mo", 0.568, 0.364, 0.0622], ["S", 0.2353, 0.0299, 0.9941], ["S", 0.2344, 0.0288, 0.1294], ["Mo", 0.7351, 0.6964, 0.0615], ["S", 0.4018, 0.3632, 0.9942], ["S", 0.4011, 0.3634, 0.1297], ["Mo", 0.9017, 0.0296, 0.0616], ["S", 0.5682, 0.6959, 0.9938], ["S", 0.5684, 0.6964, 0.1291], ["Mo", 0.7347, 0.1955, 0.0623], ["S", 0.4013, 0.8624, 0.9936], ["S", 0.4006, 0.8606, 0.1286], ["Mo", 0.9011, 0.53, 0.0617], ["S", 0.5685, 0.1972, 0.9958], ["S", 0.5666, 0.1959, 0.1291], ["Mo", 0.0679, 0.8626, 0.0613], ["S", 0.7343, 0.5295, 0.9939], ["S", 0.7351, 0.5304, 0.1296], ["Mo", 0.0688, 0.3627, 0.062], ["S", 0.7351, 0.0298, 0.994], ["S", 0.7344, 0.0284, 0.1295], ["O", 0.5571, 0.9232, 0.6274], ["O", 0.963, 0.7447, 0.8317], ["O", 0.1808, 0.9739, 0.3085], ["Hf", 0.7686, 0.2933, 0.7948], ["O", 0.9803, 0.3697, 0.345], ["O", 0.6571, 0.2022, 0.648], ["O", 0.8332, 0.187, 0.7437], ["Ti", 0.9079, 0.6179, 0.7753], ["Ti", 0.1187, 0.8684, 0.3732], ["Ti", 0.1323, 0.3249, 0.599], ["Hf", 0.3975, 0.1864, 0.7997], ["O", 0.9565, 0.1192, 0.4728], ["O", 0.0608, 0.8771, 0.6508], ["Hf", 0.5324, 0.0153, 0.7002], ["Hf", 0.1537, 0.7543, 0.6537], ["O", 0.3479, 0.5795, 0.3632], ["O", 0.8098, 0.6417, 0.5479], ["O", 0.3667, 0.6346, 0.4874], ["O", 0.3601, 0.3125, 0.8457], ["Hf", 0.1497, 0.1397, 0.4578], ["O", 0.2216, 0.0283, 0.7706], ["Hf", 0.7772, 0.2134, 0.3294], ["Hf", 0.5711, 0.6619, 0.3887], ["O", 0.7588, 0.1215, 0.4129], ["Hf", 0.707, 0.4717, 0.4934], ["O", 0.09, 0.062, 0.8725], ["O", 0.5061, 0.383, 0.5514], ["Ti", 0.9958, 0.2002, 0.7143], ["Ti", 0.2312, 0.899, 0.5103], ["O", 0.883, 0.1115, 0.6408], ["O", 0.5534, 0.3202, 0.4332], ["O", 0.7365, 0.8394, 0.4562], ["Hf", 0.3058, 0.7165, 0.4201], ["O", 0.8399, 0.0804, 0.3127], ["O", 0.5573, 0.155, 0.7669], ["O", 0.5223, 0.8132, 0.4087], ["O", 0.1236, 0.5218, 0.4251], ["O", 0.5702, 0.5282, 0.3333], ["O", 0.4216, 0.2386, 0.2923], ["O", 0.1513, 0.774, 0.4448], ["O", 0.6976, 0.793, 0.6643], ["Hf", 0.5349, 0.2154, 0.5787], ["Hf", 0.3912, 0.4708, 0.5125], ["Hf", 0.9445, 0.5273, 0.395], ["Hf", 0.6735, 0.7658, 0.7573], ["O", 0.8564, 0.8744, 0.5761], ["O", 0.7112, 0.2212, 0.8746], ["O", 0.2808, 0.0567, 0.4207], ["O", 0.7484, 0.8144, 0.3462], ["Hf", 0.144, 0.5279, 0.7456], ["O", 0.7345, 0.45, 0.7788], ["O", 0.3871, 0.1946, 0.6378], ["O", 0.042, 0.387, 0.6678], ["Hf", 0.8238, 0.7034, 0.6351], ["O", 0.9391, 0.5803, 0.6403], ["O", 0.8398, 0.7187, 0.7297], ["Hf", 0.8276, 0.2071, 0.4934], ["Hf", 0.3796, 0.4645, 0.7904], ["Hf", 0.1686, 0.3964, 0.3774], ["O", 0.1639, 0.2246, 0.6527], ["O", 0.6214, 0.1637, 0.507], ["O", 0.4107, 0.8995, 0.4761], ["O", 0.5695, 0.5612, 0.4628], ["O", 0.3712, 0.0867, 0.5263], ["O", 0.2024, 0.784, 0.5684], ["Hf", 0.0026, 0.9377, 0.8076], ["Hf", 0.5641, 0.8371, 0.4978], ["Ti", 0.3725, 0.0598, 0.3038], ["O", 0.2834, 0.3571, 0.44], ["O", 0.6464, 0.5184, 0.6487], ["O", 0.0923, 0.9519, 0.513], ["Hf", 0.4817, 0.1075, 0.4421], ["O", 0.4277, 0.9993, 0.2425], ["O", 0.2908, 0.5824, 0.8014], ["O", 0.7731, 0.4097, 0.3438], ["O", 0.9641, 0.3242, 0.5623], ["O", 0.549, 0.7191, 0.5668], ["O", 0.8109, 0.9063, 0.8078], ["O", 0.7401, 0.3802, 0.5659], ["Hf", 0.8701, 0.0162, 0.3874], ["O", 0.8384, 0.3918, 0.4622], ["O", 0.0226, 0.0483, 0.7302], ["O", 0.02, 0.6966, 0.3438], ["O", 0.3294, 0.9492, 0.6816], ["O", 0.3118, 0.8535, 0.3515], ["O", 0.1439, 0.336, 0.7569], ["Hf", 0.8873, 0.8092, 0.4928], ["O", 0.0856, 0.6846, 0.7366], ["O", 0.845, 0.6285, 0.4404], ["O", 0.2702, 0.6612, 0.6717], ["O", 0.0841, 0.1809, 0.3781], ["Hf", 0.1997, 0.0618, 0.6839], ["O", 0.5435, 0.1337, 0.3563], ["O", 0.997, 0.9242, 0.4119], ["Hf", 0.4461, 0.4037, 0.6531], ["O", 0.4516, 0.5615, 0.7053], ["O", 0.6963, 0.208, 0.2511], ["O", 0.3286, 0.4794, 0.602], ["O", 0.7205, 0.0136, 0.5368], ["O", 0.1922, 0.2701, 0.5361], ["O", 0.4351, 0.0863, 0.874], ["O", 0.569, 0.6115, 0.8101], ["O", 0.3971, 0.3104, 0.7345], ["O", 0.9661, 0.4602, 0.7929], ["Hf", 0.8613, 0.37, 0.6269], ["Ti", 0.7574, 0.9527, 0.6082], ["Hf", 0.4676, 0.7117, 0.6479], ["O", 0.5453, 0.8515, 0.7329], ["Hf", 0.5741, 0.3584, 0.3468], ["H", 0.7573, 0.8102, 0.3049], ["H", 0.7466, 0.2699, 0.2196], ["H", 0.311, 0.813, 0.3141], ["H", 0.5279, 0.0666, 0.2346], ["H", 0.5377, 0.1248, 0.8822], ["H", 0.7668, 0.2505, 0.9095], ["H", 0.3849, 0.0699, 0.9104], ["H", 0.1621, 0.16, 0.8746]]}, "definitions": "The barrier for holes is the channel's valence edge less the insulator's, and that for electrons is the insulator's conduction edge less the channel's. By our own rule, the glass's valence edge passes over one filled level for every 20 anions, which in oxides usually puts it 0.2 to 0.7 eV under the highest, and with nitrogen can put it further. Its conduction edge passes over up to as many empty levels that are spread over fewer than ten atoms.", "run_times": ["r²SCAN and HSE06 on the channel in our DFT code, 2 runs (3 to 12 atoms): 8 to 30 s each on 16 vCPUs (AMD EPYC, Intel Xeon).", "melt, quench and vibrations of the glass with PET-MAD, 6 runs (105 atoms): 1,038 to 2,885 s each on 4 vCPUs (AMD EPYC, Intel Xeon).", "r²SCAN relaxation of the glass in our DFT code, 6 runs (105 atoms): 262 to 854 s each on 16 vCPUs (AMD EPYC, Intel Xeon).", "levels of the glass in our DFT code, once with HSE06 and twice with dielectric-dependent PBE0, 6 runs (105 atoms): 416 to 771 s each on 16 vCPUs (AMD EPYC, Intel Xeon).", "melt and quench of the film with PET-MAD, 16 runs (117 atoms): 1,261 to 2,644 s each on 4 vCPUs (AMD EPYC).", "relaxation of the sheet on the film with PET-MAD and D3, 16 runs (153 atoms): 411 to 846 s each on 4 vCPUs (AMD EPYC).", "r²SCAN+rVV10 relaxation of the stack in our DFT code, 16 runs (153 atoms): 72 to 217 s each on 16 vCPUs (AMD EPYC, Intel Xeon)."]}